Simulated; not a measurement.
{"formula": "BaCaMg2Sn2", "space_group": "P-3m1", "property": "Bader charges", "method": {"name": "r²SCAN, with Bader's analysis of the density", "program": "our DFT code", "known_error": "In our tests on over 100 crystals, our DFT code's and VASP's mean charges of an element differed by 0.01 e in the median, and by about 0.3 e at most, in perchlorates, where our DFT code's match a calculation with all the electrons."}, "notes": ["A Bader charge is not an oxidation state: in a salt it's usually smaller, and in an alloy it also counts how the atoms share the space.", "Our own script averages the atoms' charges, and gives any maximum of the density on a bond between two like atoms of a non-metal or metalloid to those atoms.", "Electrons between the atoms, as in an electride, count as an atom's unless the density has a maximum there.", "The values leave out spin–orbit coupling."], "values": {"mean_charges_e": {"Ba": 1.26, "Ca": 1.29, "Mg": 1.37, "Sn": -2.64}, "mean_basin_volumes_Å3": {"Ba": 31.7, "Ca": 15.5, "Mg": 9.6, "Sn": 57.6}}, "structure": {"cell": {"a": 4.988, "c": 8.431}, "sites": [["Ba", "1a", 0, 0, 0], ["Ca", "1b", 0, 0, 0.5], ["Mg", "2d", "1/3", "2/3", 0.3276], ["Sn", "2d", "1/3", "2/3", 0.7213]], "relaxed_in": "r²SCAN", "starting_structure": "a calculated one from the Alexandria database"}, "ground_state": {"method": "r²SCAN", "program": "our DFT code", "energy_above_hull_meV_per_atom": 36, "magnetic_order": "none"}, "run_times": {"this_property": ["Our DFT code, r²SCAN single point with Bader charges (6 atoms, 576 k-points): 18 s on 4 vCPUs (AMD EPYC)."]}}